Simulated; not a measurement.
{"formula": "Rb2NpBr2Cl4", "space_group": "I4/mmm", "property": "altermagnetism and spin splitting", "method": {"name": "r²SCAN+U (U = 1 eV on Np)", "program": "dft", "known_error": "Its classing of a given order agreed with a second analysis for all 137 antiferromagnets in our tests, so it is as sure as the calculated order and structure."}, "notes": ["These values belong to the calculated collinear order, which may well not be the real one, and another order would have others.", "The values leave out spin–orbit coupling.", "The remaining notes are on the crystal's structure and ground state.", "The moments on neptunium are the spins alone, without the orbital moment, which opposes the spin and is usually as large or larger. The real moments on neptunium, and their order, may be quite different, or they may vanish.", "With spin–orbit coupling a gap in r²SCAN+U is usually too narrow, so it needn't be nearer the real one than the gap without.", "r²SCAN+U can choose the wrong magnetic order, or give one to a crystal that really has none."], "caution": "The crystal's structure or ground state is in some doubt; see the notes after the results.", "structure": {"cell": {"a": 7.473, "c": 10.831}, "sites": [["Rb", "4d", 0, 0.5, 0.25], ["Np", "2a", 0, 0, 0], ["Br", "4e", 0, 0, 0.2562], ["Cl", "8h", 0.2458, 0.2458, 0]], "relaxed_in": "r²SCAN+U (U = 1 eV on Np)", "starting_structure": "a calculated one from the Alexandria database"}, "values": {"is_altermagnet": false, "largest_spin_moment_within_a_sphere_μB": 2.88}, "ground_state": {"method": "r²SCAN+U", "program": "dft", "energy_above_hull_meV_per_atom": 7, "magnetic_order": "antiferromagnetic", "kind_of_order_is_decided_in_this_method": false}, "notes_on_the_results": {"notes": ["In the calculated order, spins are parallel out to 7.47 Å, and opposed in all of the Np–Np pairs at 7.57 Å and in none at 10.57 Å. The real crystal's pattern can be another.", "It isn't an altermagnet, since a translation takes one spin's atoms to the other's, which makes the two spins' bands the same at every k-point. None of the orders that were searched is one.", "The remaining notes are on the crystal's structure and ground state.", "The magnetic order is undecided, since the lowest states are too close to rank with confidence. The spins lie 7.5 Å or more apart and hardly couple, so they would be paramagnetic at all but the lowest temperatures.", "The gap depends on the order: in r²SCAN+U and on the same k-points, another state, with a net moment of 3.0 μB per formula unit, has a gap that is 0.17 eV narrower."]}}